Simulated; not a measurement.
{"formula": "Ac(BH4)3", "space_group": "Fm-3c", "property": "refractive index and optical absorption", "method": {"name": "r²SCAN by independent particles, moved to HSE06's gap, without excitons, local fields, phonons or spin–orbit coupling", "program": "dft", "known_error": "In our tests on 54 crystals with direct gaps over 1.2 eV, it missed the refractive index measured below the gap by 3% on average, while Abbe numbers were about a quarter too high, and absorption near the edge was often only half the measured."}, "notes": ["The onsets share the error of HSE06's gap. In our tests on 19 crystals other than halides to which it gave over 6 eV, HSE06 missed the measured gap, mostly an edge of absorption, by 0.65 eV on average, and was usually too narrow.", "The remaining notes are on the crystal's structure and ground state.", "The gap in r²SCAN is typically 20 to 30% too narrow, by our tests.", "With spin–orbit coupling a gap in r²SCAN is usually too narrow, so it needn't be nearer the real one than the gap without."], "caution": "Some of these results are doubtful; see the notes after them.", "structure": {"cell": {"a": 12.069}, "sites": [["Ac", "8b", 0, 0, 0], ["B", "24c", 0.25, 0, 0], ["H", "96i", 0, 0.0846, 0.1941]], "relaxed_in": "r²SCAN", "starting_structure": "a guess, made by putting other elements into another crystal's structure, and relaxing or resizing it with learned potentials"}, "values": {"refractive_index_at_long_wavelengths": 1.52, "electronic_permittivity": 2.31, "refractive_index_at_589_nm": 1.54, "abbe_number": 41, "onset_of_direct_absorption_at_1_per_μm_eV": 6.56, "onset_above_band_gap_eV": 0.0, "onset_of_direct_absorption_at_10_per_μm_eV": 6.89, "direct_absorption_at_589_nm_per_μm": 0, "efficiency_of_an_ideal_solar_cell_0.5_μm_thick_by_direct_absorption_percent": 0.0}, "ground_state": {"method": "r²SCAN", "program": "dft", "energy_above_hull_meV_per_atom": 0, "magnetic_order": "none"}, "notes_on_the_results": {"notes": ["Every transition is moved up by 0.76 eV, which makes the least direct gap 6.55 eV, as in HSE06. That is also its band gap.", "The transition across r²SCAN's least direct gap, at Γ, is allowed: its Kane energy 2|p|²/m is 1.06 eV, as a mean over polarisations. Several states lie at each end, and the Kane energy is summed over those at one end.", "Up to 14 eV, the mean ε₂, smoothed by 0.1 eV, has peaks of 2.8 at 8.4 eV, 4.9 at 9.8 eV and 1.7 at 13.1 eV.", "Spin–orbit coupling, which is left out, narrows the least direct gap by 0.19 eV, and may move the onsets by as much."]}, "run_times": {"this_property": ["HSE06 single point with band energies (32 atoms, 16 k-points, bands at 2 k-points): 16 s on 16 vCPUs (Intel Xeon).", "r²SCAN single point with independent-particle optics, 2 runs (32 atoms, 4×4×4 k-mesh): 24 s (1 k-point for the optics, 89 empty bands) and 3.0 min (125 empty bands, k·p interpolation between the k-points) on 4 vCPUs (Intel Xeon).", "Together these used 18 vCPU-minutes."]}}